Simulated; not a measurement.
{"material": "ZrO2 with Gd on 6.25% of the cation sites, Si on 3.12% of the cation sites and compensating vacancies on 1.56% of the O sites, stress-free", "wanted": "its permittivity, stiffness and piezoelectric constants", "series": ["Fluorite oxides with 2 Gd on cation sites, 1 Si on cation sites and 1 anion vacancy, in a cell of 32 formula units, stress-free: the host changes", "ZrO2 with 2 X on cation sites, 1 Si on cation sites and 1 anion vacancy, in a cell of 32 formula units, stress-free: the element X changes", "ZrO2 with 2 Gd on cation sites, 1 X on cation sites and 1 anion vacancy, in a cell of 32 formula units, stress-free: the element X changes", "ZrO2 with 2n Gd on cation sites, n Si on cation sites and n anion vacancies, in a cell of 32 formula units, stress-free: the number n changes"], "method": "Plane-wave PAW DFT in our DFT code, at 0 K, in a neutral periodic cell of 32 formula units, Zr29Gd2SiO63, with a smooth cutoff centred at 570 eV (510 in HSE06). Structures were searched with the learned potential PET-MAD, and relaxed on the forces of r²SCAN+rVV10. The cations are in one fixed quasi-random arrangement. Vacancies and guest anions are on the lowest sites that a search of each stress-free phase found. The search for the tetragonal phase leans against forms in which Hf and Zr lose their eighth bond, so such a form can lie lower. The cell's edges are relaxed and its angles held, but for the monoclinic one. The 4f shell of Gd is held in the core. Values in r²SCAN, PBEsol, LDA and HSE06 are each relaxed again in that functional, on its own lattice. Gaps are between the last filled and the first empty level on four k-points that include Γ, after a search for lower electronic states. Optical permittivities and Born charges are by perturbation theory, on k-points that our DFT code refines. The ions' harmonic response, the stiffness and the Berry phases are by finite differences on the k-point (¼, ¼, ¼), and in HSE06 on those four points.", "definitions": "Permittivities are relative and at fixed strain, stiffnesses are at fixed field, and piezoelectric constants are the proper ones. All are those of one domain, with no part from moving walls, hopping defects or a change of phase. Axes 1, 2 and 3 are x, y and z, which lie along or near each cell's a, b and c. In the polar phase a is the long axis, and c points along the polarisation as counted from the fluorite structure. The tetragonal phase has a cell like the fluorite's, and its fourfold axis is that of its largest shift, which is usually a. d33f is along c, with the plane across it clamped. A mean is a third of the trace. The effective polar frequency is that at which one vibration with all the Born charges' strength would give the ions' part of the permittivity. The shifts are means along axis 3, for a field or a strain along it, and linearity is tested only there. Coordinations are Hoppe's effective ones.", "known_errors": ["Mean errors of r²SCAN+rVV10 against measurements at room temperature, with marks that were set beforehand: monoclinic and polar fluorites' static permittivity, 17% on 4 values (mark 25%); bulk yttria-stabilised zirconia's static permittivity, 21% on 4 values (mark 20%) and 44% on 1 change with doping, which misses; doped tetragonal and cubic films' static permittivity, 41% on 6 values (mark 25%), which misses; yttria-stabilised zirconia's optical permittivity, 9% on 1 value (mark 10%).", "For HfO2 and its alloys alone, the sizes were off by these amounts: static permittivity −31 to +145% (8 values).", "For ZrO2 and its alloys alone, the sizes were off by these amounts: static permittivity −11 to +27% (6 values); optical permittivity +9% (1 value).", "Laboratories differ by up to about half on these permittivities. Stiffnesses, piezoelectric constants, strained films and uncompensated vacancies weren't checked against measurements.", "Against denser k-meshes, in one or two doped cells, the semilocal permittivities, stiffnesses and e33 moved by 0.2% at most, and the shears' e by under 2%, but the one k-point splits tetragonal HfO2's two equal principal values by up to 6%.", "In 16 polar cells VASP, along our DFT code's patterns of shifts, differed on average by 2.9% in the ions' part of ε33, 3.7% in e33 and 0.6% in C33.", "In 3 doped hafnias, the standard deviation between two or three quasi-random arrangements was 0 to 2% in the monoclinic phase's mean static permittivity, 1 to 5% in the polar one's, 18 to 39% in the tetragonal one's and 7 to 43% in e33.", "In 5 doped zirconias, the standard deviation between two or three quasi-random arrangements was 0 to 1% in the monoclinic phase's mean static permittivity, 1 to 10% in the polar one's, 2 to 7% in the tetragonal one's and 3 to 32% in e33."], "doubts": ["Some of these results are doubtful; see the notes after them."], "phases": {"polar orthorhombic (Pca2₁)": {"mean_static_permittivity": {"r²SCAN+rVV10": 27.5, "r²SCAN": 28.0, "PBEsol": 28.7, "LDA": 27.5, "HSE06": 26.4}, "static_permittivity_11_22_33": {"r²SCAN+rVV10": [21.7, 28.0, 32.8], "r²SCAN": [22.1, 29.0, 33.0], "PBEsol": [23.0, 29.7, 33.4], "LDA": [21.7, 27.8, 32.9], "HSE06": [21.2, 27.5, 30.6]}, "mean_optical_permittivity": {"r²SCAN+rVV10": 4.92, "r²SCAN": 4.9, "PBEsol": 5.37, "LDA": 5.35, "HSE06": 4.56}, "e33_C_per_m2": {"r²SCAN+rVV10": -0.79, "r²SCAN": -0.52, "PBEsol": -0.6, "LDA": -1.06, "HSE06": -0.53}, "e31_C_per_m2": {"r²SCAN+rVV10": -0.49, "r²SCAN": -0.66, "PBEsol": -0.33, "LDA": -0.01, "HSE06": -0.77}, "e32_C_per_m2": {"r²SCAN+rVV10": -1.26, "r²SCAN": -1.1, "PBEsol": -1.07, "LDA": -1.24, "HSE06": -1.01}, "e15_C_per_m2": {"r²SCAN+rVV10": 0.14, "r²SCAN": 0.07, "PBEsol": 0.14, "LDA": 0.21, "HSE06": 0.01}, "e24_C_per_m2": {"r²SCAN+rVV10": 0.89, "r²SCAN": 0.87, "PBEsol": 0.92, "LDA": 0.9, "HSE06": 0.74}, "d33_pm_per_V": {"r²SCAN+rVV10": -1.0, "r²SCAN": 0.0, "PBEsol": -0.6, "LDA": -2.3, "HSE06": -0.1}, "d31_pm_per_V": {"r²SCAN+rVV10": 0.9, "r²SCAN": -0.2, "PBEsol": 1.4, "LDA": 2.9, "HSE06": -0.9}, "d32_pm_per_V": {"r²SCAN+rVV10": -3.3, "r²SCAN": -2.7, "PBEsol": -3.1, "LDA": -3.6, "HSE06": -2.2}, "d15_pm_per_V": {"r²SCAN+rVV10": 3.7, "r²SCAN": 3.0, "PBEsol": 4.4, "LDA": 4.3, "HSE06": 1.8}, "d24_pm_per_V": {"r²SCAN+rVV10": 14.7, "r²SCAN": 15.2, "PBEsol": 16.9, "LDA": 14.4, "HSE06": 12.3}, "d33f_pm_per_V": {"r²SCAN+rVV10": -1.87, "r²SCAN": -1.05, "PBEsol": -1.28, "LDA": -2.61, "HSE06": -1.07}, "C11_C22_C33_GPa": {"r²SCAN+rVV10": [329, 371, 370], "r²SCAN": [309, 363, 366], "PBEsol": [314, 355, 354], "LDA": [349, 380, 377], "HSE06": [304, 369, 376]}, "C23_C13_C12_GPa": {"r²SCAN+rVV10": [128, 116, 136], "r²SCAN": [123, 106, 124], "PBEsol": [124, 112, 131], "LDA": [136, 132, 151], "HSE06": [123, 100, 118]}, "C44_C55_C66_GPa": {"r²SCAN+rVV10": [69, 63, 100], "r²SCAN": [67, 58, 96], "PBEsol": [63, 59, 96], "LDA": [68, 65, 103], "HSE06": [71, 58, 97]}, "Hill_bulk_and_shear_moduli_GPa": {"r²SCAN+rVV10": [202, 88], "r²SCAN": [191, 85], "PBEsol": [193, 83], "LDA": [215, 89], "HSE06": [189, 88]}, "gap_eV": {"r²SCAN+rVV10": 4.12, "r²SCAN": 4.14, "PBEsol": 3.64, "LDA": 3.65, "HSE06": 5.3}, "lattice_constants_A": {"r²SCAN+rVV10": [5.274, 5.084, 5.109], "r²SCAN": [5.291, 5.095, 5.122], "PBEsol": [5.259, 5.072, 5.096], "LDA": [5.21, 5.037, 5.058], "HSE06": [5.276, 5.082, 5.108]}, "what_explains_them_in_r²SCAN+rVV10": {"volume_per_cation_site_A3": 34.24, "density_g_per_cm3": 6.056, "by_element": {"Gd": {"coordination": 6.7, "bond_A": 2.296, "bader_charge_e": 2.21, "mean_born_charge_e": 4.08, "shift_against_O_pm_per_MV_per_cm": 1.46, "shift_against_O_pm_per_percent_of_strain": -1.16}, "Zr": {"coordination": 6.5, "bond_A": 2.139, "bader_charge_e": 2.69, "mean_born_charge_e": 5.34, "shift_against_O_pm_per_MV_per_cm": 1.28, "shift_against_O_pm_per_percent_of_strain": -0.65}, "Si": {"coordination": 4.0, "bond_A": 1.679, "bader_charge_e": 3.3, "mean_born_charge_e": 3.85, "shift_against_O_pm_per_MV_per_cm": -0.65, "shift_against_O_pm_per_percent_of_strain": -2.34}, "O": {"coordination": 3.2, "bond_A": 2.112, "bader_charge_e": -1.36, "mean_born_charge_e": -2.65}}, "largest_shear_stress_that_the_held_shape_leaves_GPa": 0.6, "anions'_mean_polar_shift_A": 0.241, "vacancies'_and_guest_anions'_sites": [{"what": "anion vacancy", "bonded_sites": ["Si", "Zr", "Zr"], "nearest_dopant_A": 2.1}], "effective_polar_frequency_per_cm": 282, "ions'_part_of_the_permittivity_33": {"linear": 27.9, "between fields of ±1 MV/cm": 28.1}, "with_the_ions_clamped": {"e33_C_per_m2": 0.59, "C33_GPa": 425}, "ions'_part_of_e33_C_per_m2": {"linear": -1.38, "between strains of ±0.5%": -1.39}}}, "tetragonal (P4₂/nmc)": {"mean_static_permittivity": {"r²SCAN+rVV10": 34.0, "r²SCAN": 36.6, "PBEsol": 36.2, "LDA": 32.5, "HSE06": 35.3}, "static_permittivity's_principal_values": {"r²SCAN+rVV10": [21.8, 39.4, 40.9], "r²SCAN": [21.6, 44.0, 44.3], "PBEsol": [23.6, 41.9, 43.2], "LDA": [23.9, 35.5, 38.1], "HSE06": [21.5, 41.3, 43.1]}, "mean_optical_permittivity": {"r²SCAN+rVV10": 4.99, "r²SCAN": 4.96, "PBEsol": 5.44, "LDA": 5.44, "HSE06": 4.63}, "Hill_bulk_and_shear_moduli_GPa": {"r²SCAN+rVV10": [201, 66]}, "gap_eV": {"r²SCAN+rVV10": 4.52, "r²SCAN": 4.52, "PBEsol": 4.03, "LDA": 4.06, "HSE06": 5.68}, "lattice_constants_A": {"r²SCAN+rVV10": [5.104, 5.172, 5.104], "r²SCAN": [5.114, 5.197, 5.114], "PBEsol": [5.092, 5.151, 5.092], "LDA": [5.054, 5.094, 5.054], "HSE06": [5.097, 5.176, 5.097]}, "share_of_Hf_and_Zr_with_eight_bonds_of_those_that_vacancies_allow": {"r²SCAN+rVV10": 0.83, "r²SCAN": 0.83, "PBEsol": 0.99, "LDA": 0.99, "HSE06": 0.83}, "what_explains_them_in_r²SCAN+rVV10": {"volume_per_cation_site_A3": 33.68, "density_g_per_cm3": 6.156, "by_element": {"Gd": {"coordination": 7.8, "bond_A": 2.349, "bader_charge_e": 2.23, "mean_born_charge_e": 4.07, "shift_against_O_pm_per_MV_per_cm": 1.06}, "Zr": {"coordination": 6.6, "bond_A": 2.151, "bader_charge_e": 2.69, "mean_born_charge_e": 5.39, "shift_against_O_pm_per_MV_per_cm": 1.45}, "Si": {"coordination": 4.0, "bond_A": 1.67, "bader_charge_e": 3.3, "mean_born_charge_e": 3.76, "shift_against_O_pm_per_MV_per_cm": 0.0}, "O": {"coordination": 3.2, "bond_A": 2.128, "bader_charge_e": -1.36, "mean_born_charge_e": -2.67}}, "largest_shear_stress_that_the_held_shape_leaves_GPa": 0.8, "anions'_mean_tetragonal_shift_along_a_b_c_A": [0.1, 0.23, 0.1], "vacancies'_and_guest_anions'_sites": [{"what": "anion vacancy", "bonded_sites": ["Zr", "Zr", "Zr", "Zr"], "nearest_dopant_A": 4.0}], "effective_polar_frequency_per_cm": 250, "ions'_part_of_the_permittivity_33": {"linear": 35.0, "between fields of ±1 MV/cm": 35.1}}}, "monoclinic (P2₁/c)": {"mean_static_permittivity": {"r²SCAN+rVV10": 19.6, "r²SCAN": 20.0, "PBEsol": 20.5, "LDA": 19.3, "HSE06": 19.3}, "static_permittivity's_principal_values": {"r²SCAN+rVV10": [16.8, 19.7, 22.3], "r²SCAN": [17.1, 20.0, 22.7], "PBEsol": [17.5, 20.5, 23.4], "LDA": [16.5, 19.5, 22.1], "HSE06": [16.7, 19.3, 22.0]}, "mean_optical_permittivity": {"r²SCAN+rVV10": 4.73, "r²SCAN": 4.7, "PBEsol": 5.14, "LDA": 5.14, "HSE06": 4.39}, "Hill_bulk_and_shear_moduli_GPa": {"r²SCAN+rVV10": [194, 71]}, "gap_eV": {"r²SCAN+rVV10": 4.18, "r²SCAN": 4.25, "PBEsol": 3.71, "LDA": 3.68, "HSE06": 5.42}, "lattice_constants_A": {"r²SCAN+rVV10": [5.363, 5.167, 5.201], "r²SCAN": [5.379, 5.183, 5.211], "PBEsol": [5.34, 5.156, 5.203], "LDA": [5.285, 5.112, 5.173], "HSE06": [5.363, 5.177, 5.194]}, "what_explains_them_in_r²SCAN+rVV10": {"angles_deg": [90.0, 90.0, 99.2], "volume_per_cation_site_A3": 35.57, "density_g_per_cm3": 5.83, "by_element": {"Gd": {"coordination": 6.5, "bond_A": 2.281, "bader_charge_e": 2.2, "mean_born_charge_e": 3.98, "shift_against_O_pm_per_MV_per_cm": 0.54}, "Zr": {"coordination": 6.5, "bond_A": 2.134, "bader_charge_e": 2.68, "mean_born_charge_e": 5.26, "shift_against_O_pm_per_MV_per_cm": 0.61}, "Si": {"coordination": 4.0, "bond_A": 1.675, "bader_charge_e": 3.3, "mean_born_charge_e": 3.99, "shift_against_O_pm_per_MV_per_cm": 0.0}, "O": {"coordination": 3.2, "bond_A": 2.11, "bader_charge_e": -1.36, "mean_born_charge_e": -2.61}}, "largest_shear_stress_that_the_held_shape_leaves_GPa": 1.8, "vacancies'_and_guest_anions'_sites": [{"what": "anion vacancy", "bonded_sites": ["Si", "Zr", "Zr"], "nearest_dopant_A": 2.2}], "effective_polar_frequency_per_cm": 340, "ions'_part_of_the_permittivity_33": {"linear": 14.9, "between fields of ±1 MV/cm": 14.9}}}}, "changes": {"from": "ZrO2, stress-free", "the polar phase's mean static permittivity": {"r²SCAN+rVV10": 2.5, "r²SCAN": 2.2, "PBEsol": 2.3, "LDA": 3.0, "HSE06": 1.6, "methods_agree_on_the_sign": "yes"}, "the polar phase's e33, in C/m²": {"r²SCAN+rVV10": 0.87, "r²SCAN": 0.96, "PBEsol": 0.96, "LDA": 0.72, "HSE06": 0.88, "methods_agree_on_the_sign": "yes"}, "the polar phase's d33 with its plane clamped, in pm/V": {"r²SCAN+rVV10": 2.56, "r²SCAN": 2.85, "PBEsol": 3.01, "LDA": 2.15, "HSE06": 2.49, "methods_agree_on_the_sign": "yes"}, "the tetragonal phase's mean static permittivity": {"r²SCAN+rVV10": -14.7, "r²SCAN": -20.2, "PBEsol": -15.3, "LDA": -7.7, "HSE06": -17.0, "methods_agree_on_the_sign": "yes"}, "the monoclinic phase's mean static permittivity": {"r²SCAN+rVV10": -0.2, "r²SCAN": -0.1, "PBEsol": -0.1, "LDA": -0.2, "HSE06": 0.1, "methods_agree_on_the_sign": "too close to tell"}}, "r²SCAN+rVV10_structure_of_the_polar_phase": {"cell_A": [[10.547, 0.0, 0.0], [0.0, 10.168, 0.0], [0.0, 0.0, 10.217]], "fractional_positions": {"Gd": "0.9893 0.9906 0.9980; 0.4910 0.4952 0.5050", "Zr": "0.9843 0.9956 0.4936; 0.0185 0.7644 0.7351; 0.0117 0.7581 0.2535; 0.9907 0.4913 0.0021; 0.9872 0.4882 0.4995; 0.0143 0.2546 0.7387; 0.0171 0.2585 0.2490; 0.7657 0.9906 0.7501; 0.7632 0.9929 0.2474; 0.7357 0.7537 0.0037; 0.7363 0.7632 0.5029; 0.7635 0.4918 0.2487; 0.7265 0.2574 0.9984; 0.7401 0.2599 0.5020; 0.4851 0.9876 0.0034; 0.4888 0.9973 0.5014; 0.5139 0.7552 0.7513; 0.5152 0.7581 0.2523; 0.4812 0.4899 0.0035; 0.5100 0.2559 0.7546; 0.5175 0.2577 0.2545; 0.2683 0.9886 0.7515; 0.2654 0.9917 0.2511; 0.2320 0.7542 0.0026; 0.2374 0.7568 0.4963; 0.2595 0.4891 0.7539; 0.2656 0.4904 0.2520; 0.2323 0.2537 0.0027; 0.2400 0.2578 0.5014", "Si": "0.7527 0.5099 0.7401", "O": "0.8657 0.8352 0.8627; 0.8857 0.8617 0.6177; 0.8642 0.8604 0.3732; 0.8762 0.8471 0.1270; 0.8337 0.5961 0.6268; 0.9233 0.5985 0.3385; 0.8232 0.5910 0.0742; 0.8504 0.4308 0.8436; 0.8957 0.3428 0.6044; 0.8665 0.3592 0.3640; 0.8864 0.3526 0.1084; 0.9217 0.1023 0.8162; 0.8179 0.0905 0.5698; 0.9320 0.0934 0.3209; 0.8094 0.0946 0.0757; 0.6174 0.8815 0.8750; 0.6373 0.9042 0.6240; 0.6168 0.8885 0.3779; 0.6322 0.8910 0.1252; 0.6815 0.6280 0.8254; 0.5808 0.6724 0.5828; 0.6785 0.6504 0.3355; 0.5714 0.6537 0.0779; 0.5930 0.3731 0.8900; 0.6588 0.4086 0.6520; 0.6246 0.3859 0.3761; 0.6347 0.3915 0.1289; 0.6799 0.1537 0.8243; 0.5685 0.1729 0.5723; 0.6809 0.1522 0.3292; 0.5679 0.1555 0.0772; 0.3649 0.8534 0.8770; 0.3909 0.8600 0.6263; 0.3662 0.8591 0.3763; 0.3859 0.8521 0.1253; 0.4205 0.5967 0.8296; 0.3130 0.6036 0.5914; 0.4244 0.5968 0.3155; 0.3124 0.5882 0.0712; 0.3524 0.3595 0.8775; 0.3784 0.3526 0.6334; 0.3647 0.3527 0.3728; 0.3842 0.3538 0.1262; 0.4324 0.0892 0.8267; 0.3225 0.0910 0.5745; 0.4337 0.0899 0.3230; 0.3194 0.0864 0.0728; 0.1251 0.8773 0.8641; 0.1357 0.8898 0.6220; 0.1142 0.8929 0.3733; 0.1416 0.8824 0.1286; 0.1302 0.6248 0.8381; 0.0679 0.6580 0.5696; 0.1779 0.6546 0.3268; 0.0638 0.6557 0.0814; 0.1005 0.3741 0.8776; 0.1358 0.3939 0.6246; 0.1163 0.3920 0.3762; 0.1330 0.3990 0.1245; 0.1783 0.1466 0.8278; 0.0763 0.1527 0.5737; 0.1829 0.1562 0.3268; 0.0767 0.1627 0.0859"}}, "notes_on_the_results": {"doubts": ["The methods disagree widely on the polar phase's e33, in C/m²: from -1.06 to -0.52."]}, "run_times": ["one phase's search with PET-MAD, and its r²SCAN+rVV10 relaxations in our DFT code, 6 runs (95 atoms): 601 to 2,337 s each on 8 vCPUs (AMD EPYC).", "r²SCAN+rVV10 relaxations and responses to fields and strains, for 3 phases, in our DFT code (95 atoms): 3,891 s on 16 vCPUs (AMD EPYC).", "the phases relaxed again in r²SCAN, in our DFT code, with steps from PET-MAD (95 atoms): 192 s on 8 vCPUs (AMD EPYC).", "r²SCAN relaxations and responses to fields and strains, for 3 phases, in our DFT code (95 atoms): 3,140 s on 16 vCPUs (Intel Xeon).", "the phases relaxed again in PBEsol, in our DFT code, with steps from PET-MAD (95 atoms): 154 s on 8 vCPUs (AMD EPYC).", "PBEsol relaxations and responses to fields and strains, for 3 phases, in our DFT code (95 atoms): 1,282 s on 16 vCPUs (AMD EPYC).", "the phases relaxed again in LDA, in our DFT code, with steps from PET-MAD (95 atoms): 155 s on 8 vCPUs (AMD EPYC).", "LDA relaxations and responses to fields and strains, for 3 phases, in our DFT code (95 atoms): 1,549 s on 16 vCPUs (AMD EPYC).", "HSE06 relaxations and responses to fields and strains, for 3 phases, in our DFT code (95 atoms): 415 s on one H200."]}